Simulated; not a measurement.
{"formula": "AgRhO2", "space_group": "R-3m", "property": "surface energy and band edges", "of": {"face": "(1 0 -1 1)", "termination": "half a plane of Ag, with O at 0.30 Å beneath it as cut"}, "method": {"name": "r²SCAN on a slab", "program": "dft", "known_error": "In our r²SCAN tests on ten faces, ionisation energies were 0.8 eV too low on average and up to 1.7 (MgO and ZnO), and seven faces' affinities 0.4 eV off on average and up to 1.2; the surface energy is untested."}, "notes": ["The band edges given are the crystal's own.", "The surface stress is rough: in our test on one face of a metal, it went from 0.8 to 1.9 N/m with the mesh and the thickness.", "The cut leaves half of one plane on each side, and a face that ends in a whole plane can have very different values.", "The cut breaks 10.3 Ag–Ag (3.07 Å), 10.3 Rh–O (2.04 Å) and 5.2 Ag–O (2.10 Å) bonds per nm², for the two new faces together.", "The slab is bare and stoichiometric. A learned potential (PET-OMat) chose its cut and starting positions, from which r²SCAN relaxed it, with its middle held. A reconstruction may have been missed.", "The remaining notes are on the crystal's structure and ground state.", "r²SCAN puts Cu's and Ag's filled d levels too high, so such a compound's gap is typically 0.8 to 1.5 eV too narrow, and can close."], "caution": "Some of these results are doubtful; see the notes after them.", "structure": {"cell": {"a": 3.075, "c": 18.684}, "sites": [["Ag", "3a", 0, 0, 0], ["Rh", "3b", 0, 0, 0.5], ["O", "6c", 0, 0, 0.1126]], "relaxed_in": "r²SCAN", "starting_structure": "a calculated one from the Materials Project", "slab": {"atoms": 64, "thickness_A": 21.1, "surface_cell": {"a": 3.07, "b": 12.58, "gamma": 90.0}}}, "values": {"surface_energy_J_per_m2": 1.55, "ionisation_energy_eV": 5.58, "electron_affinity_eV": 4.72, "work_function_eV": 5.39, "gap_at_face_eV": 0.0, "tensile_surface_stress_averaged_over_directions_N_per_m": 0.7, "outer_atoms_move_out_from_slab_middle_A": {"Ag": -0.41}}, "ground_state": {"method": "r²SCAN", "program": "dft", "energy_above_hull_meV_per_atom": 0, "magnetic_order": "none"}, "notes_on_the_results": {"notes": ["Relaxing moves O atoms by up to 1.2 Å, so the values are of a face that has rearranged, and may no longer end as it was cut.", "The face has states of its own at the Fermi level. Moments or a larger reconstruction could open a gap and lower the energy.", "A calculation of the band edges in HSE06 failed."]}, "run_times": {"this_property": ["The learned potential PET-OMat, first guess at the structure, which DFT may not use (4 atoms): 9 s on 4 vCPUs (AMD EPYC).", "The learned potential PET-OMat, screening and relaxations of candidate slabs, 3 runs (at most 128 atoms): from 54 s (1 face) to 3.5 min (12 faces) on 16 vCPUs (AMD EPYC), summing to 5.5 min.", "r²SCAN single point, 7 runs: from 8 s (4 atoms, 600 k-points) to 23 s (4 atoms, 3,564 k-points) on 4 vCPUs (AMD EPYC), summing to 1.8 min.", "r²SCAN single point, 8 runs: from 11 s (16 atoms, 324 k-points, cell with vacuum) to 87 s (64 atoms, 90 k-points, cell with vacuum) on 16 vCPUs (AMD EPYC), summing to 4.3 min.", "r²SCAN relaxation in a fixed cell (12 atoms, 64 k-points, cell with vacuum, 5 steps): 17 s on 4 vCPUs (AMD EPYC).", "r²SCAN relaxation in a fixed cell, 7 runs (cell with vacuum): from 7 s (12 atoms, 144 k-points, 4 steps) to 93 s (48 atoms, 16 k-points, 15 steps) on 16 vCPUs (AMD EPYC), summing to 5.0 min.", "HSE06 single point with band energies (4 atoms, 432 k-points, bands at 4 k-points): 14 s on 16 vCPUs (AMD EPYC).", "r²SCAN single point with band energies (4 atoms, 432 k-points, bands at 1 k-point): 5 s on 4 vCPUs (AMD EPYC).", "r²SCAN single point with band energies (32 atoms, 50 k-points, bands at 28 k-points, cell with vacuum): 27 s on 16 vCPUs (AMD EPYC).", "HSE06 single point, 2 runs (cell with vacuum): 47 s (12 atoms, 49 k-points) and 3.7 min (24 atoms, 18 k-points) on 16 vCPUs (AMD EPYC).", "HSE06 single point, unfinished (48 atoms, 14 k-points, cell with vacuum): 5.0 h on 16 vCPUs (AMD EPYC).", "Together these used 86 vCPU-hours.", "These runs were for 3 cuts of its faces together."]}}